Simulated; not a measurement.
{"formula": "Ra3SrZn2W2O12", "space_group": "R3m", "property": "electric field gradients and quadrupole couplings", "method": {"name": "r²SCAN", "program": "dft", "known_error": "In our tests on 74 crystals, 83 quadrupole couplings of various elements lay typically 10% from the measured ones, and within 25% four times in five, though small ones can be far off."}, "notes": ["The gradients are for atoms at rest. Vzz is the tensor's principal value of largest size. A coupling is the size of eQVzz/h, for the isotope's tabulated quadrupole moment Q (Stone, IAEA, INDC(NDS)-0833, 2021). A site's number counts its element's sites in the structure's order.", "Spin–orbit coupling is left out, which can move the gradients at and beside W. In our tests it moved some heavy elements' by next to nothing, and Bi's in Bi₂Se₃ by over half.", "The remaining notes are on the crystal's structure and ground state.", "Nearly all the compounds of Ra from which the hull is built are copies of like elements' compounds, so a missing competing phase is likelier than usual.", "In a wide-gap oxide of Ti, V, Nb, Ta, Mo or W, the gap in r²SCAN is typically 0 to 15% below the measured edge of absorption, by our tests."], "structure": {"cell": {"a": 5.784, "c": 28.283}, "sites": [["Ra", "3a", 0, 0, 0], ["Ra", "3a", 0, 0, 0.2499], ["Ra", "3a", 0, 0, 0.4997], ["Sr", "3a", 0, 0, 0.7496], ["Zn", "3a", 0, 0, 0.3754], ["Zn", "3a", 0, 0, 0.8739], ["W", "3a", 0, 0, 0.1236], ["W", "3a", 0, 0, 0.6263], ["O", "9b", 0.1571, 0.8429, 0.5864], ["O", "9b", 0.1578, 0.8422, 0.0849], ["O", "9b", 0.174, 0.826, 0.8293], ["O", "9b", 0.1775, 0.8225, 0.333]], "relaxed_in": "r²SCAN", "starting_structure": "a guess, made by putting other elements into another crystal's structure, with its cell estimated from like compounds, by learned potentials and a fit to DFT's volumes"}, "values": {"sites": {"Ra1": {"Vzz_1e21_V_per_m2": -2.29, "asymmetry": 0.0}, "Ra2": {"Vzz_1e21_V_per_m2": 6.0, "asymmetry": 0.0}, "Ra3": {"Vzz_1e21_V_per_m2": 1.77, "asymmetry": 0.0}, "Sr": {"Vzz_1e21_V_per_m2": -1.43, "asymmetry": 0.0, "isotope": "87Sr", "quadrupole_coupling_size_MHz": 10.5, "highest_NQR_line_MHz": 1.76}, "Zn1": {"Vzz_1e21_V_per_m2": 0.6, "asymmetry": 0.0, "Vzz_axis": "along c", "isotope": "67Zn", "quadrupole_coupling_size_MHz": 1.78, "highest_NQR_line_MHz": 0.535}, "Zn2": {"Vzz_1e21_V_per_m2": -0.45, "asymmetry": 0.0, "Vzz_axis": "along c", "isotope": "67Zn", "quadrupole_coupling_size_MHz": 1.34, "highest_NQR_line_MHz": 0.402}, "W1": {"Vzz_1e21_V_per_m2": 2.83, "asymmetry": 0.0}, "W2": {"Vzz_1e21_V_per_m2": -2.35, "asymmetry": 0.0}, "O1": {"Vzz_1e21_V_per_m2": 3.68, "asymmetry": 0.07, "isotope": "17O", "quadrupole_coupling_size_MHz": 2.28, "highest_NQR_line_MHz": 0.683}, "O2": {"Vzz_1e21_V_per_m2": 3.09, "asymmetry": 0.36, "isotope": "17O", "quadrupole_coupling_size_MHz": 1.91, "highest_NQR_line_MHz": 0.56}, "O3": {"Vzz_1e21_V_per_m2": 3.6, "asymmetry": 0.22, "isotope": "17O", "quadrupole_coupling_size_MHz": 2.23, "highest_NQR_line_MHz": 0.663}, "O4": {"Vzz_1e21_V_per_m2": 3.34, "asymmetry": 0.22, "isotope": "17O", "quadrupole_coupling_size_MHz": 2.07, "highest_NQR_line_MHz": 0.615}}}, "ground_state": {"method": "r²SCAN", "program": "dft", "energy_above_hull_meV_per_atom": 31, "magnetic_order": "none"}, "notes_on_the_results": {"notes": ["We haven't compared a gradient at Ra1, Ra2, Ra3, W1 and W2 with measurement, so the known error doesn't cover it."]}, "run_times": {"this_property": ["r²SCAN single point with electric field gradients (20 atoms, 196 k-points): 77 s on 4 vCPUs (Intel Xeon)."]}}